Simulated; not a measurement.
{"formula": "IrSn", "space_group": "P6/mmm", "property": "Mössbauer parameters", "of": {"nucleus": "193Ir"}, "method": {"name": "r²SCAN", "program": "dft", "known_error": "These runs use's own PAW data, which differ from the ground state's."}, "notes": ["Spin–orbit coupling is left out, which can move the gradients at and beside Ir and Sn. In our tests it moved some heavy elements' by next to nothing, and Bi's in Bi₂Se₃ by over half.", "Where the asymmetry is near 1, the signs and Vzz's axis say little."], "structure": {"cell": {"a": 5.62, "c": 4.342}, "sites": [["Ir", "3f", 0.5, 0, 0], ["Sn", "1a", 0, 0, 0], ["Sn", "2d", "1/3", "2/3", 0.5]], "relaxed_in": "r²SCAN", "starting_structure": "a guess, made by putting other elements into another crystal's structure, and relaxing or resizing it with learned potentials"}, "values": {"sites": {"Ir": {"isomer_shift_mm_per_s": -1.24, "quadrupole_splitting_mm_per_s": 3.08, "Vzz_1e21_V_per_m2": 17.9, "asymmetry": 0.85, "Vzz_axis": "along c"}}}, "ground_state": {"method": "r²SCAN", "program": "dft", "energy_above_hull_meV_per_atom": 78, "magnetic_order": "none"}, "notes_on_the_results": {"notes": ["The parameters are for atoms at rest. Velocities are for the γ ray of 73 keV. The splitting has the sign of eQVzz, for the ground level's tabulated quadrupole moment Q of +751 mb (Stone, IAEA, INDC(NDS)-0833, 2021).", "By Löwdin's projections in the DFT code, Ir's d orbitals hold 8.21 electrons, and dxy + dx²−y² − (dxz + dyz)/2 − dz² is −0.04, with z along the axis of Vzz. These counts move charge from anions to cations, so they compare only between sites with like neighbours, and to about 0.03 electron. A positive imbalance makes Vzz more positive, but uneven p orbitals, which aren't counted, often outweigh it.", "The isomer shift is against Ir metal, from the density at the nucleus by a straight line that is fitted to the measured shifts of 7 sites. So few sites make the known error itself unsure, and five of them are complex ions, which we calculated in salts of our own choice.", "The remaining notes are on the crystal's structure and ground state.", "The crystal lies 78 meV per atom above another structure of this formula, a measured one (COD 1522618) in space group P6_3/mmc."]}, "run_times": {"this_property": ["r²SCAN single point with electric field gradients (6 atoms, 4,275 k-points): 58 s on 4 vCPUs (Intel Xeon).", "r²SCAN single point with electric field gradients on a coarser k-mesh as a check (6 atoms, 2,160 k-points): 54 s on 4 vCPUs (Intel Xeon).", "r²SCAN single point (6 atoms, 972 k-points): 12 s on 4 vCPUs (Intel Xeon).", "Together these used 8.3 vCPU-minutes."]}}